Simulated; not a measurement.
{"formula": "Cu2CoSnSe4", "space_group": "I-42m", "property": "lattice thermal conductivity", "of": {"temperature_K": 600}, "method": {"name": "the phonons' Boltzmann equation with three-phonon, four-phonon and isotope scattering but none by spins, and wave-like tunnelling between branches, on forces from r²SCAN", "program": "The DFT code, phono3py 4.13 and FourPhonon 1.3, with our own scripts for the force constants", "known_error": "In our tests near 300 K, some in PBEsol, crystals that were too anharmonic for this method or had imaginary modes came out at 0.3 to 4 times the measured value."}, "notes": ["Wavevectors q are in the reciprocal axes of the conventional cell.", "The values leave out spin–orbit coupling.", "The remaining notes are on the crystal's structure and ground state.", "r²SCAN can choose the wrong magnetic order, or give one to a crystal that really has none."], "caution": "Some of these results are doubtful; see the notes after them.", "values": {"conductivity_W_per_m_K": null}, "structure": {"cell": {"a": 5.667, "c": 11.283}, "sites": [["Cu", "4d", 0, 0.5, 0.25], ["Co", "2a", 0, 0, 0], ["Sn", "2b", 0, 0, 0.5], ["Se", "8i", 0.2359, 0.2359, 0.1328]], "relaxed_in": "r²SCAN", "starting_structure": "a measured one from the Crystallography Open Database"}, "ground_state": {"method": "r²SCAN", "program": "dft", "energy_above_hull_meV_per_atom": 0, "magnetic_order": "antiferromagnetic"}, "notes_on_the_results": {"notes": ["The conductivity isn't settled, since in displacements as large as thermal motion's at 600 K the cubic forces are 30.9% of the harmonic ones, and we trust force constants of the lattice at rest only up to 30%. Its phonons' widths are on average 5.0% of their frequencies. The fitted force constants give no imaginary phonon.", "The solution itself came to 3.30 W/(m K), as a mean over directions. That and the figures below may be far off, and count as no values. In our tests, crystals that were too anharmonic mostly came out at 0.4 to 0.9 times their measured conductivities, but CuI at 4 times. The force constants were fitted to the forces in 68 randomly displaced supercells, without the long-range forces of Born charges, which couldn't be calculated.", "By direction, the solution came to 3.45 W/(m K) in the plane of a and b, and 3.01 along c.", "The forces are those of the antiferromagnetic state that was calculated, at 0 K. Its spins then have less symmetry than the crystal, so the fit averages the force constants over their domains, and misses the harmonic forces by 1.0%. Heat that the spins carry is left out, and so is their scattering of phonons. That scattering would lower the lattice's part, above all where the spins are disordered. In our test at 300 K, MnF₂, MnO and MnTe, and NiO and Fe₂O₃ with a U, came out at 0.7 to 1.4 times their measured conductivities, but Cr₂O₃ at 3.4 times.", "The heat capacity is 1.81 MJ/(m³ K). In displacements as large as classical thermal motion's, the cubic forces are 31% of the harmonic ones. The strongest bonds set that figure, which says little of a loosely held atom. Over all the modes, most of which carry little heat, the phonons' widths are on average 5.0% of their frequencies, and would be 2.9% without four-phonon scattering. Four-phonon collisions make 25% of the scattering of those that carry the heat.", "Half of the heat is carried by phonons below 32 cm⁻¹, and nine tenths below 75, in a spectrum that reaches 251. Half is carried by free paths of over 76 nm, in modes that hold 0.50% of the heat capacity. Half is carried by phonons that are faster than 2.2 km/s, and half by those that live longer than 26 ps. These medians follow whichever modes still carry the heat, so more scattering can raise them.", "By frequency, 24% of the heat is carried below 20 cm⁻¹, and from there, in steps of 10 cm⁻¹, the shares are 23, 16, 12, 8, 4, 4, 2 and 2%, with 4% above 100. By branch, counted from the lowest at each wavevector, the first 6 carry 33, 27, 24, 2, 2 and 3%, and the other 18 together 10%.", "These are the 8 modes with the largest shares of the heat on this mesh of 1,210 wavevectors, each with its number of equivalent wavevectors, its frequency, speed and lifetime, and their joint share: branch 3 at q = (1/11, 0, 0), ×4, 21 cm⁻¹, 3.9 km/s, 94 ps, 6.0%; branch 1 at q = (1/11, 0, 1/5), ×8, 13 cm⁻¹, 1.7 km/s, 180 ps, 3.9%; branch 2 at q = (1/11, 0, 1/5), ×8, 20 cm⁻¹, 2.4 km/s, 78 ps, 3.6%; branch 3 at q = (1/11, 0, 1/5), ×8, 34 cm⁻¹, 4.0 km/s, 26 ps, 3.3%; branch 2 at q = (1/11, 0, 0), ×4, 14 cm⁻¹, 2.5 km/s, 110 ps, 3.0%; branch 1 at q = (1/11, 0, 0), ×4, 13 cm⁻¹, 2.4 km/s, 120 ps, 3.0%; branch 2 at q = (1/11, 1/11, 1/5), ×8, 19 cm⁻¹, 1.9 km/s, 110 ps, 2.8%; branch 3 at q = (0, 0, 1/5), ×2, 23 cm⁻¹, 3.8 km/s, 73 ps, 2.6%. The modes nearest Γ also stand for the longer waves that the mesh misses, so their shares, and those of the lowest frequencies, depend on the mesh. The four-phonon rates are sampled at random, so the lifetime and share of a mode that is scattered mostly that way can be far off.", "It would be 33% higher without four-phonon scattering, the same with one isotope of each element, and 1% lower by relaxation times, which treat every collision as resisting the flow. Tunnelling between modes gives 5% of it, or 0.16 W/(m K), which is left out of the shares of the heat above. Our own correction for the longest sound waves, which phono3py's mesh samples poorly, gives 14% of the conductivity. In grains of 100 nm, whose walls scatter every phonon, it is 1.92 W/(m K), or 58% as much. Of the heat in those grains, tunnelling aside, half is carried below 43 cm⁻¹ and nine tenths below 88, and the lowest three branches carry 71%. With the bulk crystal's tunnelling, the conductivity within such a grain is 2.06 W/(m K) along a, 2.06 along b and 1.66 along c. Tunnelling isn't calculated again for the mean values without four-phonon scattering, with one isotope of each element and in grains, but is held at 0.16 W/(m K).", "By the fitted force constants, the lowest optical mode at Γ is 65 cm⁻¹, moving the atoms mostly perpendicular to c, with 38% of its kinetic energy on Se, 34% on Cu and 21% on Sn; and the lowest mode of the waves that double the cell, at q = (1/2, 1/2, 0), is 47 cm⁻¹, moving the atoms mostly perpendicular to c, with 53% of its kinetic energy on Cu and 47% on Se.", "At 600 K its phonons are strongly damped. Heat then also shifts their frequencies, which is left out, and can change the value by a third or more.", "A separate calculation of its harmonic spectrum, by frozen waves, found no imaginary mode at its own wavevectors.", "The remaining notes are on the crystal's structure and ground state.", "Without a U, the gap in r²SCAN of a compound with moments on an open d shell can be several times too narrow."]}, "run_times": {"this_property": ["Drawing of randomly displaced supercells: 1 s on 4 vCPUs (Intel Xeon).", "r²SCAN single point, 72 runs (spin-polarised): from 80 s (48 atoms, 16 k-points) to 6.6 min (80 atoms, 40 k-points) on 16 vCPUs, summing to 3.5 h.", "PBEsol+U single point, 4 runs (16 atoms, spin-polarised): from 15 s (24 k-points, light settings) to 24 s (30 k-points) on 4 vCPUs (AMD EPYC), summing to 78 s.", "PBEsol+U single point (16 atoms, 288 k-points, spin-polarised): 34 s on 16 vCPUs (AMD EPYC).", "PBEsol+U search for the lowest filling of the orbitals, 2 runs (16 atoms, spin-polarised, light settings): 19 s (12 k-points) and 66 s (15 k-points) on 4 vCPUs (AMD EPYC).", "PBEsol+U relaxation (16 atoms, 120 k-points, spin-polarised, 5 steps): 43 s on 16 vCPUs (AMD EPYC).", "PBEsol+U single point with band energies, 2 runs (16 atoms, 288 k-points, spin-polarised): 51 s (bands at 21 k-points) and 1.7 min (bands at 184 k-points) on 16 vCPUs (AMD EPYC).", "phono3py and FourPhonon, phonon Boltzmann transport with three-phonon scattering and randomly sampled four-phonon processes, after a fit of force constants to given forces (8 atoms, 1,210 three-phonon q-points): 3.8 min on 16 vCPUs (Intel Xeon).", "Together these used 58 vCPU-hours."]}}